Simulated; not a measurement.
{"material": "amorphous Ta₆₉Al₂₆Ga₅ oxide", "family": "optical oxide films and glasses", "design": {"base": "Ta", "second": "Ga", "second_percent": 5, "third": "Al", "third_percent": 26, "fourth": null, "fourth_percent": 0}, "nominal_atomic_percent": {"Al": 8.15, "Ga": 1.57, "O": 68.65, "Ta": 21.63}, "method": "One cell of this glass, which learned potentials quenched from the melt and DFT then relaxed. One cell's values scatter about the glass's. Springs kept the hot anions from pairing. So fast a quench leaves more disorder than a real glass has, and the composition may really crystallise or unmix. VASP then calculated the cells in r²SCAN+rVV10 at one k-point, without spin. A cell counts as relaxed if no force is over 0.15 eV/Å. A learned potential proposes how the ions follow a strain or a field, and directions in which it slides are pinned. That can leave one cell's modulus a fifth too high. The moduli are Voigt's averages, an upper bound. Neighbours are counted within 1.32 times the cation's usual distance to its three nearest anions, and their means are over the cations. The mean bond length averages each kind of bond's median. The formation energy is from the elements' crystals and molecules, whose runs had their own cutoff and k-meshes, with no correction. The electrons' responses are plain r²SCAN's. The spectrum is of independent electrons on a finer mesh, with the empty bands raised by HSE06's shift. Tauc's line is fitted where α is 30,000 to 200,000 per cm, and no gap is given where it ends well below the cells' lowest transitions. The index is at 633 nm, from ε∞ in a finite field, with that spectrum's dispersion.", "check_against_measurements": {"summary": "Against measurements on dense films and bulk glasses of oxides and oxynitrides, this method's mean error, and its root-mean-square error in a change, were: density 1% low and 5% (45 cases); Young's modulus 18% low and 21% (29 cases); index 1% high and 3% (34 cases); dielectric constant κ 3% low and 37% (76 cases); Tauc gap 13% low and 23% (31 cases, and 1 with no value). Over amorphous materials of all sorts, they were 1% high and 2% for 50 bond lengths, and 1% high and 13% for 53 coordination numbers. No formation energy or thermal conductivity was compared.", "properties": {"density": {"bar": "met", "least_change_taken_as_resolved": "12%"}, "Young's modulus": {"bar": "missed, with an error in a change of 21% (23% among films), against a bar of 11% and 64% for predicting no change", "least_change_taken_as_resolved": "26%"}, "refractive index": {"bar": "missed, with an error in a change of 4.1% among films, against a bar of 3.5% and 19% for predicting no change", "least_change_taken_as_resolved": "7%"}, "dielectric constant κ": {"bar": "missed, with an error in a change of 37% (45% among films), against a bar of 15% and 90% for predicting no change", "least_change_taken_as_resolved": "57%"}, "Tauc gap": {"bar": "missed, with an error in a change of 23%, against a bar of 9% and 39% for predicting no change", "least_change_taken_as_resolved": "26%"}, "mean bond length": {"bar": "missed, with an error in a change of 2.7% among films, against a bar of 2% and 22% for predicting no change", "least_change_taken_as_resolved": "4%"}, "mean coordination number": {"bar": "missed, with an error in a change of 13% (15% among films), against a bar of 10% and 69% for predicting no change", "least_change_taken_as_resolved": "17%"}}}, "atoms_in_the_cell": {"Al": 9, "Ga": 1, "O": 70, "Ta": 22}, "density_g_per_cm3": 6.932, "youngs_modulus_gpa": 104.419, "mean_coordination": 5.375, "mean_bond_length_angstrom": 1.933, "formation_energy_ev_per_atom": -3.037, "bulk_modulus_gpa": 81.688, "shear_modulus_gpa": 40.568, "failures": [], "structure_from_the_learned_potential": {"cubic_cell_side_angstrom": 10.98, "positions_angstrom": {"Al": [[1.085, 0.383, 6.833], [6.088, 2.096, 3.428], [6.572, 0.977, 7.77], [5.911, 10.786, 5.201], [10.371, 1.065, 0.105], [3.778, 8.335, 5.505], [7.952, 0.241, 2.409], [5.107, 4.395, 2.318], [7.206, 4.769, 5.014]], "Ga": [[2.206, 7.441, 0.033]], "O": [[4.714, 2.529, 2.382], [4.289, 6.603, 5.044], [0.866, 10.965, 10.873], [5.14, 1.594, 4.995], [3.834, 0.405, 10.426], [8.7, 9.714, 3.243], [1.976, 6.708, 1.713], [2.926, 2.928, 9.275], [7.965, 2.472, 7.816], [6.17, 3.916, 3.853], [0.16, 9.745, 7.39], [9.583, 8.54, 9.172], [6.628, 0.367, 3.612], [5.629, 8.477, 1.234], [3.637, 4.11, 5.908], [5.415, 10.713, 7.094], [3.596, 6.584, 10.199], [6.593, 9.079, 5.284], [7.48, 0.703, 6.098], [8.667, 1.886, 10.928], [7.264, 7.716, 8.065], [4.909, 6.248, 2.446], [8.073, 5.275, 8.286], [4.096, 10.704, 2.281], [10.476, 8.649, 0.893], [3.294, 4.469, 2.985], [10.244, 6.018, 9.5], [7.058, 10.648, 0.869], [5.437, 2.45, 7.575], [2.677, 1.401, 3.902], [2.508, 1.473, 6.635], [1.324, 10.317, 2.516], [9.113, 4.179, 2.645], [2.159, 8.133, 6.159], [0.031, 8.419, 3.88], [3.037, 8.367, 3.685], [6.75, 4.866, 1.512], [0.469, 4.263, 7.903], [7.467, 10.391, 8.479], [5.017, 4.925, 8.635], [0.301, 2.376, 10.197], [9.632, 10.946, 9.849], [2.331, 2.023, 0.896], [7.793, 6.411, 4.966], [8.532, 3.625, 5.388], [4.184, 10.027, 5.043], [7.031, 3.793, 10.256], [7.769, 7.427, 2.682], [9.344, 8.677, 5.801], [1.648, 4.918, 10.536], [10.965, 6.792, 6.572], [5.317, 9.263, 9.726], [3.033, 9.0, 0.563], [4.708, 7.831, 7.115], [2.712, 5.738, 7.495], [9.745, 0.379, 1.705], [1.233, 8.245, 9.709], [1.769, 5.941, 4.597], [6.364, 1.325, 9.558], [6.173, 4.866, 6.491], [10.541, 1.342, 6.851], [7.501, 2.115, 2.179], [9.654, 4.212, 0.151], [1.3, 10.423, 5.249], [0.154, 4.088, 5.305], [0.819, 3.132, 2.784], [7.605, 6.911, 10.821], [1.549, 0.211, 8.595], [4.367, 4.274, 0.555], [9.672, 1.635, 4.316]], "Ta": [[2.959, 6.465, 3.238], [2.792, 10.439, 3.659], [5.978, 9.07, 8.049], [10.275, 3.348, 3.818], [0.394, 8.643, 5.767], [2.252, 1.321, 10.037], [6.558, 6.903, 1.482], [3.575, 4.736, 10.004], [8.63, 6.971, 9.251], [2.742, 2.674, 2.54], [0.097, 4.31, 9.77], [8.11, 3.556, 0.972], [8.065, 8.228, 4.57], [10.53, 9.595, 2.374], [4.055, 2.363, 6.299], [0.182, 9.702, 9.368], [8.933, 1.888, 6.153], [7.718, 0.313, 10.232], [4.53, 9.93, 0.563], [1.1, 5.378, 6.403], [6.822, 3.958, 8.449], [4.482, 5.792, 6.751]]}}, "structure_relaxed_by_dft": {"cubic_cell_side_angstrom": 10.905, "positions_angstrom": {"Al": [[1.101, 0.238, 6.912], [6.053, 2.077, 3.39], [6.546, 0.987, 7.599], [5.861, 10.642, 5.07], [10.309, 1.108, 0.076], [3.569, 8.195, 5.513], [7.864, 0.276, 2.317], [5.088, 4.367, 2.274], [7.234, 4.708, 4.944]], "Ga": [[2.269, 7.305, 10.898]], "O": [[4.686, 2.484, 2.341], [4.215, 6.543, 4.991], [0.857, 0.017, 10.874], [5.11, 1.503, 4.905], [3.898, 0.485, 10.387], [8.581, 9.683, 3.109], [1.907, 6.68, 1.69], [2.888, 2.947, 9.24], [7.998, 2.399, 7.676], [6.133, 3.881, 3.82], [0.156, 9.567, 7.444], [9.465, 8.431, 9.093], [6.528, 0.333, 3.479], [5.61, 8.537, 1.369], [3.606, 4.069, 5.834], [5.381, 10.62, 6.978], [3.805, 6.569, 10.22], [6.532, 8.948, 5.013], [7.45, 0.635, 5.946], [8.662, 1.964, 10.86], [7.125, 7.671, 7.902], [4.853, 6.23, 2.389], [8.043, 5.191, 8.071], [3.959, 10.675, 2.312], [10.452, 8.742, 0.642], [3.307, 4.429, 2.94], [10.02, 5.901, 9.604], [6.934, 10.708, 0.768], [5.395, 2.426, 7.373], [2.64, 1.43, 4.037], [2.505, 1.344, 6.718], [1.193, 10.273, 2.621], [9.033, 4.29, 2.784], [1.943, 7.694, 6.17], [10.633, 8.312, 3.848], [2.853, 8.307, 3.727], [6.733, 4.876, 1.519], [0.526, 4.441, 7.913], [7.326, 10.376, 8.44], [5.103, 4.854, 8.573], [0.339, 2.365, 10.046], [9.544, 10.895, 9.772], [2.262, 1.969, 0.933], [7.83, 6.353, 4.885], [8.537, 3.554, 5.339], [4.095, 9.879, 5.053], [7.264, 3.95, 10.207], [7.824, 7.34, 2.548], [9.145, 8.81, 5.848], [1.722, 5.074, 10.454], [10.616, 6.754, 6.565], [5.21, 9.181, 9.698], [2.975, 8.951, 0.545], [4.561, 7.795, 7.062], [2.808, 5.624, 7.59], [9.656, 0.388, 1.659], [1.262, 8.048, 9.585], [1.691, 5.854, 4.493], [6.414, 1.645, 9.379], [6.173, 4.798, 6.393], [10.51, 1.214, 6.844], [7.521, 2.143, 2.202], [9.849, 4.134, 0.415], [1.314, 10.183, 5.333], [0.211, 4.166, 5.424], [0.874, 3.246, 2.835], [7.403, 6.908, 10.626], [1.597, 0.034, 8.649], [4.406, 4.188, 0.509], [9.79, 1.666, 4.262]], "Ta": [[2.913, 6.398, 3.19], [2.728, 10.358, 3.714], [5.832, 9.004, 8.0], [10.269, 3.469, 3.906], [0.174, 8.543, 5.785], [2.255, 1.307, 9.988], [6.495, 6.894, 1.425], [3.636, 4.728, 9.887], [8.486, 6.876, 9.087], [2.727, 2.627, 2.568], [0.176, 4.328, 9.764], [8.175, 3.618, 1.057], [8.083, 8.157, 4.437], [10.402, 9.53, 2.264], [3.963, 2.281, 6.159], [0.169, 9.523, 9.472], [8.951, 1.776, 6.052], [7.666, 0.459, 10.096], [4.482, 9.889, 0.601], [1.148, 5.584, 6.415], [6.841, 3.833, 8.422], [4.504, 5.691, 6.669]]}}, "run_times": ["melt and quench on the learned potential PET-MAD-S 1.6 (with VASP's single points, to correct its pressure), 6 runs (102 atoms): 6,606 to 7,632 s each on 4 vCPUs (AMD EPYC, Intel Xeon).", "r²SCAN+rVV10 relaxation in VASP, 6 runs (102 atoms): 682 to 5,800 s each on 16 vCPUs (AMD EPYC, Intel Xeon).", "r²SCAN response to a field in VASP, 4 runs (102 atoms): 1,104 to 3,256 s each on 16 vCPUs (AMD EPYC, Intel Xeon).", "r²SCAN+rVV10 force constants in VASP, 4 runs (102 atoms): 875 to 1,941 s each on 16 vCPUs (AMD EPYC, Intel Xeon).", "r²SCAN+rVV10 elastic constants in VASP, 6 runs (102 atoms): 1,528 to 2,722 s each on 16 vCPUs (AMD EPYC, Intel Xeon).", "HSE06 levels in VASP, 4 runs (102 atoms): 212 to 308 s each on 16 vCPUs (AMD EPYC, Intel Xeon).", "r²SCAN optical spectrum in VASP, 4 runs (102 atoms): 874 to 1,063 s each on 16 vCPUs (AMD EPYC, Intel Xeon).", "r²SCAN response to a field in VASP (again, by damped steps, as the Born charges had missed their sum rule) (102 atoms): 5,993 s on 16 vCPUs (AMD EPYC)."]}